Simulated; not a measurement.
{"formula": "RbAg2SbS4", "space_group": "P3_221", "property": "a calculation that gave no result", "of": "the paramagnet's gap, local moments and mass enhancement, from its d electrons' repulsion", "method": {"name": "DFT+DMFT, starting from the crystal as relaxed in r²SCAN+rVV10", "program": "Quantum ESPRESSO 7.5", "settings": {"double_counting": "fixed", "bands": "pbesol", "kelvin": 600, "anion_u": true}, "in_general": "Dynamical mean-field theory solves open d shells' density–density repulsion by quantum Monte Carlo, without magnetic order, spin–orbit coupling or correlations between atoms. It starts from DFT, with a fixed U lowering anions' p levels. U is from linear response (±0.5 eV), and J 70% of the atom's. Gaps are mostly within 1 eV of measurement (Fe₂O₃'s is nearly doubled), γ within about threefold. Some Mott insulators stay metallic. This calculation starts from PBEsol's bands. In our tests its gaps on r²SCAN's and PBEsol's bands differed by up to about 0.8 eV, either way. On r²SCAN's its γ was lower in 9 of 10 metals, typically by 15%, and so further below measurement in 8. On r²SCAN's bands over a third of the high-spin oxides of Mn, Fe and Co didn't settle, and so got no values. On PBEsol's, the fluoride MnF₂'s gap is 2 to 4 eV too narrow. Quantum ESPRESSO gives the bands and U. TRIQS gives the orbitals and lattice sums, and w2dynamics the Monte Carlo, which TRIQS repeats. Our own scripts run the loop, fit the self-energy, and derive gaps, masses and γ."}, "notes": ["Its times may leave out other runs that it had begun."], "structure": {"cell": {"a": 6.617, "c": 16.616}, "sites": [["Rb", "3a", 0.4462, 0, "2/3"], ["Ag", "6c", 0.0952, 0.3912, 0.5719], ["Sb", "3b", 0.2795, 0, "1/6"], ["S", "6c", 0.0189, 0.4969, 0.948], ["S", "6c", 0.0948, 0.7605, 0.5071]], "relaxed_in": "r²SCAN+rVV10", "starting_structure": "a measured one from the Crystallography Open Database"}, "notes_on_the_results": {"notes": ["In PBEsol without spin, the d shell of Ag has under 0.25 states in the nearest 1.5 eV of the filled bands or of the empty ones. That is this method's cut-off, so it finds no open shell to correlate."]}, "run_times": {"this_calculation": ["Quantum ESPRESSO, PBEsol ground state with its orbital projections (24 atoms): 82 s on 16 vCPUs (AMD EPYC)."]}}